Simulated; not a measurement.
{"formula": "Pt9Al2Sb", "space_group": "P4/mmm", "property": "relaxed structure and formation energy", "method": {"name": "r²SCAN", "program": "our DFT code", "known_error": "On alloys and other crystals with few anions or none in our tests, it missed measured formation enthalpies by 0.05 eV per atom and volumes by 1.5% on average. Its competing phases and elements may have used any of our builds. Put on one zero, their energies agreed within 0.13 meV per atom in nine of ten, but about one magnetic run in fifty ended in another state."}, "notes": ["A learned potential took the relaxation's first steps, and DFT finished it. No distortion of lower symmetry was looked for, except any that an order of spins or orbitals brings, so the crystal may be unstable against one.", "The values with spin–orbit coupling rest on a further run, with no atom moved. All the others leave it out. In our tests on six compounds, our DFT code and VASP differed by 0.01 eV per atom on average in the coupling's effect on the formation energy.", "The hull is built from a list of measured and predicted phases of these elements, in the same method. Most of those were relaxed by a learned potential and then loosely by DFT, which in a few left the potential's cell as it was.", "In our tests the cohesive energies of 22 transition metals missed by 0.4 eV per atom on average, and a compound carries its elements' errors in proportion.", "The states at the Fermi level are averaged over about 0.1 eV.", "A label such as Pt1 counts that element's sites, in the structure's order.", "The formation energy is relative to fcc Pt, fcc Al and rhombohedral Sb.", "Our list of phases has no other structure of this formula, so none was compared."], "values": {"formation_energy_eV_per_atom": -0.553, "energy_above_hull_meV_per_atom": 28, "cohesive_energy_eV_per_atom": 5.62, "band_gap_eV": 0.0, "states_at_fermi_level_per_eV_per_atom": 0.44, "unenhanced_sommerfeld_coefficient_mJ_per_K2_per_mol_of_atoms": 1.05, "density_g_per_cm3": 17.42, "volume_Å3_per_atom": 15.34, "magnetic_order": "none", "formation_energy_with_spin_orbit_eV_per_atom": -0.521, "band_gap_with_spin_orbit_eV": 0.0, "states_at_fermi_level_with_spin_orbit_per_eV_per_atom": 0.43, "dimensions_of_bonding": 3, "is_polar": false, "nearest_neighbours_Å": {"Pt–Al": 2.71, "Pt–Pt": 2.74, "Pt–Sb": 2.79}, "neighbours": {"Pt1": "4 Sb at 2.79 Å and 8 Pt at 2.88 Å [cuboctahedron]", "Pt2": "4 Al at 2.71 Å and 8 Pt (4 at 2.75 and 4 at 2.79 Å) [cuboctahedron]", "Pt3": "8 Pt (4 at 2.74 and 4 at 2.75 Å) and 4 Al at 2.79 Å [cuboctahedron]", "Pt4": "8 Pt (2 at 2.74, 4 at 2.79 and 2 at 2.88 Å), 2 Al at 2.78 Å and 2 Sb at 2.88 Å [cuboctahedron]", "Al": "12 Pt (4 at 2.71, 4 at 2.78 and 4 at 2.79 Å) [cuboctahedron]", "Sb": "12 Pt (4 at 2.79 and 8 at 2.88 Å) [cuboctahedron]"}, "shortest_distances_of_other_pairs_Å": {"Al–Al": 3.74, "Sb–Sb": 3.94}, "lowest_mixture_of_other_formulas": [{"formula": "Pt5AlSb", "space_group": "P4/mmm", "share_of_atoms": 0.583, "formation_energy_eV_per_atom": -0.571, "structure_is_by_analogy": true}, {"formula": "Pt3Al", "space_group": "P4/mbm", "share_of_atoms": 0.267, "formation_energy_eV_per_atom": -0.736, "structure_is_from": "the Materials Project"}, {"formula": "Pt8Al", "space_group": "I4/mmm", "share_of_atoms": 0.15, "formation_energy_eV_per_atom": -0.34, "structure_is_from": "OQMD"}], "energy_above_that_mixture_meV_per_atom": 28}, "structure": {"cell": {"a": 3.939, "c": 11.865}, "sites": [["Pt", "1a", 0, 0, 0], ["Pt", "2e", 0, 0.5, 0.5], ["Pt", "2g", 0, 0, 0.3379], ["Pt", "4i", 0, 0.5, 0.1774], ["Al", "2h", 0.5, 0.5, 0.3426], ["Sb", "1c", 0.5, 0.5, 0]], "relaxed_in": "r²SCAN", "before_relaxation": {"source": "a calculated one from the Alexandria database", "space_group": "P4/mmm", "cell": {"a": 3.97, "c": 11.957}, "sites": [["Pt", "1a", 0, 0, 0], ["Pt", "2e", 0, 0.5, 0.5], ["Pt", "2g", 0, 0, 0.3379], ["Pt", "4i", 0, 0.5, 0.1774], ["Al", "2h", 0.5, 0.5, 0.3426], ["Sb", "1c", 0.5, 0.5, 0]]}}, "notes_on_the_results": {"notes": ["The relaxed crystal is itself among the listed phases, one from Alexandria.", "No lower state came from starting with parallel spins."]}, "run_times": {"relaxation_and_ground_state": ["The learned potential PET-MAD, first guess at the structure, which DFT may not use (12 atoms): 16 s on 4 vCPUs (AMD EPYC).", "Our DFT code, r²SCAN single point, 5 runs (12 atoms): from 8 s (50 k-points, spin-polarised) to 23 s (243 k-points, spin-polarised, light settings) on 4 vCPUs, summing to 81 s.", "Our DFT code, r²SCAN relaxation (12 atoms, 196 k-points, 5 steps): 12 s on 4 vCPUs (Intel Xeon 6975P-C).", "Our DFT code, r²SCAN single point with band energies (12 atoms, 256 k-points, bands at 126 k-points): 56 s on 4 vCPUs (Intel Xeon Platinum 8124M).", "Our DFT code, r²SCAN single point with density of states (12 atoms, 128 k-points, 1,024-point k-mesh for the density of states): 46 s on 4 vCPUs (Intel Xeon Platinum 8124M).", "Our DFT code, r²SCAN+SOC single point with density of states (12 atoms, 128 k-points, 1,024-point k-mesh for the density of states): 24 s on 16 vCPUs (Intel Xeon).", "Together these used 20 vCPU-minutes."]}}